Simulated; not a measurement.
{"material": "Hf on InAlP₂(110)", "family": "semiconductors under one contact", "design": {"semiconductor": "InAlP2", "face": "(110)", "contact": "Hf"}, "name": "Hf on InAlP₂(110)", "semiconductor": "InAlP2", "semiconductor_face": "(110)", "contact": "Hf", "contact_structure": "hcp", "contact_space_group": "P6_3/mmc", "spin": "none, so any magnetic order is left out", "terminating_element": null, "segregated_element": null, "method": "Periodic cells of alternating semiconductor and contact, each with two interfaces and its own orientation of the contact, which takes the strain. The learned potential PET-MAD chose each cell's endings and arrangement. Our DFT code then relaxed all but the semiconductor's middle in r²SCAN (PAW, 480 eV). A barrier joins r²SCAN's Fermi level to the bulk's HSE06 band edges through the electrostatic potential in that middle, with spin–orbit coupling in the valence edge. It and the interface energy are means of the cell's two interfaces. The interface energy is against the bulk semiconductor and the strained contact, whose strain energy is the learned potential's, at the chemical potentials given, which are in the middle of any range that is left free, and against the pure element for any added atoms. That with no reservoir has each cell at the potentials that favour it least, of those that the two crystals allow with the difference between the two mixed elements held as given. A relaxation has settled once its forces are under 0.12 eV/Å and the next step promises under 0.03 eV, or once they are under 0.35 eV/Å and two steps have gained under 0.03 eV.", "check_against_measurements": {"summary": "The calculated electron barriers were compared with 84 published values, for cleanly laid metals and a few silicides on 16 semiconductors, and their difference between two semiconductors under one contact was 0.42 eV off (root mean square), or 0.38 eV without two partly finished cases. Diamond, SiC, GaN and ZnO were then set aside, as their barriers had been 0.6 to 1.2 eV off in separate checks of changing the contact, and on the other eleven it was 0.30 eV off, against 0.58 eV for predicting none, with barriers that were 0.16 eV too low on average, and nearly 0.4 eV on ZnS, ZnTe and CdTe. The difference between two contacts on one III–V crystal was worse than predicting none, and so was that between two nitrides or other such compounds on Si or Ge. On Ge, counting a later comparison, six of the seven contacts that were calculated under 0.35 eV measure 0.49 to 0.60. The ordered alloys, InAs, GaSb, AlSb, AlP, BP, BAs, BeTe, CdSe, the polar faces of CdS, compound contacts on any of these but Si and Ge, hole barriers, interface energies and the effect of changing the face are unchecked.", "properties": {"electron barrier": {"bar": "missed, with an error in a change of 0.42 eV, against a bar of 0.40 and 1.50 for predicting no change, once two partly finished cases are counted", "least_change_taken_as_resolved": "0.45 eV"}}, "failed": {"a barrier's change between two contacts on one III–V crystal": "an error in a change of 0.22 eV, against a bar of 0.40 and 0.17 for predicting no change", "a barrier's change between two nitrides or other such compounds on Si or Ge": "an error in a change of 0.36 eV, against a bar of 0.40 and 0.26 for predicting no change"}}, "notes": ["every interface is clean and at 0 K; the search lets the outer 3 to 4 Å of each crystal mix, which for a reactive metal can take up most or all of the contact, as that may be only 11 Å thick", "the search is short and can miss the lowest arrangement, and the barriers have no image lowering or band bending", "the k-mesh is shifted to leave out the zone's centre, so states at a band's very edge aren't sampled; a negative barrier means that the Fermi level lies in the band, and its size is rough", "VASP supplied the band edges' small steps from the k-mesh to the true extrema, and the spin–orbit shift", "the two mixed elements' chemical potentials differ as the energies of formation of InP and AlP do, or as nearly as the contact allows", "InAlP₂ is an ordered crystal, which stands for the alloy with equal parts"], "caution": "Some of these results are doubtful; see the notes after them.", "electron_barrier_eV": 0.9, "hole_barrier_eV": 1.33, "hse06_band_gap_eV": 2.23, "interface_energy_J_per_m2": -1.05, "interface_energy_with_no_reservoir_J_per_m2": -0.85, "values_are": "means over the cells", "cells_without_a_result": 0, "barrier_standard_error_eV": 0.14, "barrier_standard_error_is": "from the 0.14 eV by which such a contact's cells usually scatter", "chemical_potentials_against_the_elements_eV": {"In": -0.36, "Al": -1.1, "P": -0.36, "Hf": 0.0}, "cells": [{"contact_face": "(10-11)", "contact_strains_percent": [0.3, -1.1], "area_angstrom2": 91.3, "formula": "Al28Hf55In27P61", "electron_barrier_eV": 0.9, "hole_barrier_eV": 1.33, "interface_energy_J_per_m2": -1.05, "k_mesh": [4, 4, 1], "largest_force_eV_per_angstrom": 0.096, "relaxation_settled": true, "thickest_mixed_layer_angstrom": 3.3, "contact_atoms": 55, "contact_atoms_over_3.6_angstrom_from_the_semiconductors": 20, "structure_from_the_learned_potential": {"lattice_angstrom": [[8.024, 5.692, 0.0], [-8.024, 5.692, 0.0], [5.038, 0.999, 41.167]], "species": ["Hf", "Hf", "Hf", "Hf", "Hf", "Hf", "Hf", "Hf", "Hf", "Hf", "P", "Hf", "Hf", "P", "Hf", "P", "Hf", "Hf", "Hf", "P", "Hf", "Hf", "P", "P", "In", "In", "Hf", "Hf", "Al", "P", "In", "In", "P", "P", "P", "P", "P", "P", "Al", "Al", "Al", "Al", "In", "In", "In", "In", "P", "P", "P", "P", "Al", "P", "Al", "P", "Al", "P", "Al", "P", "In", "In", "In", "In", "P", "P", "P", "P", "Al", "P", "Al", "P", "Al", "P", "Al", "P", "In", "In", "In", "In", "P", "P", "P", "P", "Al", "P", "Al", "P", "Al", "P", "Al", "P", "In", "In", "In", "In", "P", "P", "P", "P", "Al", "P", "Al", "P", "Al", "P", "Al", "P", "P", "P", "P", "P", "In", "In", "In", "In", "Al", "P", "Al", "Al", "P", "Al", "P", "P", "P", "P", "In", "P", "In", "P", "In", "Hf", "Hf", "Hf", "Hf", "P", "Al", "Al", "Al", "P", "Hf", "P", "P", "Hf", "Hf", "Hf", "Hf", "Hf", "Hf", "Hf", "Hf", "Hf", "Hf", "Hf", "Hf", "Hf", "Hf", "Hf", "Hf", "Hf", "Hf", "Hf", "Hf", "Hf", "Hf", "Hf", "Hf", "Hf", "Hf", "Hf", "Hf", "Hf", "Hf"], "cartesian_positions_angstrom": [[7.099, 5.507, -18.047], [-2.67, 5.267, -17.801], [-5.711, 5.316, -17.766], [0.755, 5.4, -17.67], [3.988, 5.361, -17.416], [-0.869, 2.77, -17.268], [-2.769, 8.186, -17.153], [0.339, 8.544, -17.074], [3.804, 8.447, -17.026], [2.237, 2.705, -16.899], [-1.818, 10.248, -15.862], [-1.099, 6.176, -15.502], [-7.458, 6.011, -15.481], [-2.324, 3.824, -15.404], [2.108, 6.627, -15.231], [1.974, 9.383, -15.155], [-4.197, 5.652, -15.02], [5.558, 6.9, -14.848], [4.102, 3.849, -14.488], [2.295, 1.983, -14.333], [0.074, 3.333, -14.232], [-0.436, 9.211, -13.939], [3.706, 6.12, -13.238], [-0.557, 0.804, -13.203], [0.269, 6.24, -12.999], [-2.512, 7.154, -13.003], [2.496, 8.234, -12.433], [-6.242, 5.816, -12.462], [-2.173, 2.684, -12.18], [-3.903, 4.524, -12.175], [2.478, 3.432, -11.742], [5.5, 4.162, -11.74], [-0.111, 4.048, -11.682], [0.426, 9.56, -11.535], [2.084, 6.919, -10.182], [-2.017, 7.05, -10.205], [6.021, 7.093, -10.116], [-5.955, 6.974, -10.138], [-3.914, 5.663, -10.008], [-0.024, 11.374, -9.996], [-0.025, 5.713, -9.962], [4.085, 5.641, -9.916], [2.004, 8.463, -8.116], [-1.981, 8.5, -8.074], [-2.011, 2.856, -8.032], [2.001, 2.863, -8.008], [-4.037, 4.373, -8.026], [0.021, 10.08, -8.001], [-0.004, 4.402, -7.991], [4.045, 4.35, -7.952], [-4.012, 5.692, -6.018], [2.006, 6.986, -6.018], [-8.024, 5.692, -6.018], [-2.006, 6.986, -6.018], [0.0, 5.692, -6.018], [6.018, 6.986, -6.018], [4.012, 5.692, -6.018], [-6.018, 6.986, -6.018], [2.006, 8.538, -4.012], [-2.006, 8.538, -4.012], [-2.006, 2.846, -4.012], [2.006, 2.846, -4.012], [-4.012, 4.398, -4.012], [0.0, 10.09, -4.012], [0.0, 4.398, -4.012], [4.012, 4.398, -4.012], [-4.012, 5.692, -2.006], [2.006, 6.986, -2.006], [-8.024, 5.692, -2.006], [-2.006, 6.986, -2.006], [0.0, 5.692, -2.006], [6.018, 6.986, -2.006], [4.012, 5.692, -2.006], [-6.018, 6.986, -2.006], [2.006, 8.538, 0.0], [-2.006, 8.538, 0.0], [-2.006, 2.846, 0.0], [2.006, 2.846, 0.0], [-4.012, 4.398, 0.0], [0.0, 10.09, 0.0], [0.0, 4.398, 0.0], [4.012, 4.398, 0.0], [-4.012, 5.692, 2.006], [2.006, 6.986, 2.006], [-8.024, 5.692, 2.006], [-2.006, 6.986, 2.006], [0.0, 5.692, 2.006], [6.018, 6.986, 2.006], [4.012, 5.692, 2.006], [-6.018, 6.986, 2.006], [2.006, 8.538, 4.012], [-2.006, 8.538, 4.012], [-2.006, 2.846, 4.012], [2.006, 2.846, 4.012], [-4.012, 4.398, 4.012], [0.0, 10.09, 4.012], [0.0, 4.398, 4.012], [4.012, 4.398, 4.012], [-4.012, 5.692, 6.018], [2.006, 6.986, 6.018], [-8.024, 5.692, 6.018], [-2.006, 6.986, 6.018], [0.0, 5.692, 6.018], [6.018, 6.986, 6.018], [4.012, 5.692, 6.018], [-6.018, 6.986, 6.018], [-4.027, 4.325, 7.94], [3.991, 4.425, 8.036], [0.007, 10.097, 8.03], [0.014, 4.398, 8.054], [-2.01, 8.589, 7.973], [2.006, 2.828, 8.04], [-1.988, 2.823, 8.062], [1.972, 8.498, 8.065], [-3.999, 5.628, 9.887], [-2.018, 6.932, 9.894], [4.041, 5.751, 10.022], [-0.059, 11.368, 10.041], [-6.017, 6.91, 10.021], [-0.016, 5.64, 10.093], [6.042, 7.055, 10.155], [1.973, 6.999, 10.191], [-3.644, 4.199, 11.7], [4.002, 4.464, 11.988], [-2.103, 8.285, 11.976], [-0.273, 10.103, 12.046], [2.103, 2.615, 12.136], [0.067, 4.315, 12.131], [2.052, 8.69, 12.162], [-1.914, 2.532, 12.482], [2.159, 5.631, 13.584], [5.712, 5.107, 13.949], [-3.924, 4.459, 14.198], [4.148, 7.268, 14.203], [-5.21, 6.924, 14.261], [-2.355, 7.017, 14.256], [-0.931, 4.659, 14.34], [-0.554, 1.258, 14.331], [0.912, 10.411, 14.37], [0.619, 7.48, 14.412], [2.591, 4.148, 15.552], [-2.228, 2.56, 16.033], [2.524, 8.308, 16.144], [0.862, 2.441, 16.13], [-0.788, 8.45, 16.264], [-3.752, 8.166, 16.408], [0.797, 5.74, 16.523], [4.19, 5.75, 16.648], [-2.294, 5.589, 16.727], [7.239, 5.66, 16.732], [-5.476, 5.62, 16.771], [-3.911, 3.78, 18.658], [0.878, 9.517, 18.66], [-0.649, 3.799, 18.634], [2.483, 3.84, 18.468], [-2.305, 9.566, 18.756], [-3.906, 6.91, 19.206], [0.896, 1.226, 19.087], [-0.721, 6.89, 19.016], [2.487, 6.888, 19.007], [5.725, 6.938, 19.118], [-2.26, 5.073, 21.024], [-5.554, 5.093, 21.074], [0.883, 5.077, 21.034], [4.11, 5.117, 21.03], [-0.656, 10.841, 21.215], [-2.212, 8.239, 21.503], [2.412, 2.532, 21.478], [0.894, 8.166, 21.435], [4.06, 8.183, 21.554], [-0.724, 2.51, 21.647]]}, "structure_relaxed_in_r2scan": {"lattice_angstrom": [[8.024, 5.692, 0.0], [-8.024, 5.692, 0.0], [5.039, 1.145, 41.086]], "species": ["Hf", "Hf", "Hf", "Hf", "Hf", "Hf", "Hf", "Hf", "Hf", "Hf", "P", "Hf", "Hf", "P", "Hf", "P", "Hf", "Hf", "Hf", "P", "Hf", "Hf", "P", "P", "In", "In", "Hf", "Hf", "Al", "P", "In", "In", "P", "P", "P", "P", "P", "P", "Al", "Al", "Al", "Al", "In", "In", "In", "In", "P", "P", "P", "P", "Al", "P", "Al", "P", "Al", "P", "Al", "P", "In", "In", "In", "In", "P", "P", "P", "P", "Al", "P", "Al", "P", "Al", "P", "Al", "P", "In", "In", "In", "In", "P", "P", "P", "P", "Al", "P", "Al", "P", "Al", "P", "Al", "P", "In", "In", "In", "In", "P", "P", "P", "P", "Al", "P", "Al", "P", "Al", "P", "Al", "P", "P", "P", "P", "P", "In", "In", "In", "In", "Al", "P", "Al", "Al", "P", "Al", "P", "P", "P", "P", "In", "P", "In", "P", "In", "Hf", "Hf", "Hf", "Hf", "P", "Al", "Al", "Al", "P", "Hf", "P", "P", "Hf", "Hf", "Hf", "Hf", "Hf", "Hf", "Hf", "Hf", "Hf", "Hf", "Hf", "Hf", "Hf", "Hf", "Hf", "Hf", "Hf", "Hf", "Hf", "Hf", "Hf", "Hf", "Hf", "Hf", "Hf", "Hf", "Hf", "Hf", "Hf", "Hf"], "cartesian_positions_angstrom": [[7.074, 5.43, -17.954], [-2.704, 5.19, -17.764], [-5.719, 5.233, -17.716], [0.802, 5.254, -17.634], [3.978, 5.28, -17.376], [-0.884, 2.71, -17.267], [-2.748, 8.107, -17.107], [0.364, 8.463, -17.027], [3.809, 8.357, -17.01], [2.228, 2.587, -16.886], [-1.828, 10.173, -15.747], [-1.076, 6.141, -15.473], [-7.492, 5.91, -15.39], [-2.299, 3.756, -15.359], [2.091, 6.495, -15.227], [1.992, 9.296, -15.092], [-4.2, 5.546, -14.953], [5.538, 6.844, -14.83], [4.04, 3.8, -14.411], [2.296, 1.867, -14.352], [0.184, 3.362, -14.302], [-0.38, 9.019, -13.91], [3.688, 6.065, -13.195], [-0.592, 0.912, -13.182], [0.279, 6.221, -12.962], [-2.577, 7.108, -13.005], [2.591, 8.217, -12.49], [-6.314, 5.745, -12.449], [-2.155, 2.652, -12.124], [-3.881, 4.565, -12.163], [2.456, 3.326, -11.79], [5.501, 4.008, -11.63], [-0.105, 4.03, -11.693], [0.403, 9.479, -11.518], [2.1, 6.889, -10.203], [-2.023, 7.024, -10.184], [6.006, 7.09, -10.068], [-5.99, 6.942, -10.138], [-3.946, 5.657, -10.002], [-0.073, 11.336, -10.007], [-0.014, 5.698, -9.968], [4.115, 5.632, -9.93], [1.997, 8.45, -8.136], [-1.992, 8.497, -8.07], [-2.011, 2.873, -8.02], [1.996, 2.852, -8.026], [-4.049, 4.37, -8.018], [0.01, 10.068, -7.996], [0.002, 4.407, -7.983], [4.032, 4.346, -7.949], [-4.012, 5.692, -6.018], [2.006, 6.986, -6.018], [-8.024, 5.692, -6.018], [-2.006, 6.986, -6.018], [0.0, 5.692, -6.018], [6.018, 6.986, -6.018], [4.012, 5.692, -6.018], [-6.018, 6.986, -6.018], [2.006, 8.538, -4.012], [-2.006, 8.538, -4.012], [-2.006, 2.846, -4.012], [2.006, 2.846, -4.012], [-4.012, 4.398, -4.012], [0.0, 10.09, -4.012], [0.0, 4.398, -4.012], [4.012, 4.398, -4.012], [-4.012, 5.692, -2.006], [2.006, 6.986, -2.006], [-8.024, 5.692, -2.006], [-2.006, 6.986, -2.006], [0.0, 5.692, -2.006], [6.018, 6.986, -2.006], [4.012, 5.692, -2.006], [-6.018, 6.986, -2.006], [2.006, 8.538, 0.0], [-2.006, 8.538, 0.0], [-2.006, 2.846, 0.0], [2.006, 2.846, 0.0], [-4.012, 4.398, 0.0], [0.0, 10.09, 0.0], [0.0, 4.398, 0.0], [4.012, 4.398, 0.0], [-4.012, 5.692, 2.006], [2.006, 6.986, 2.006], [-8.024, 5.692, 2.006], [-2.006, 6.986, 2.006], [0.0, 5.692, 2.006], [6.018, 6.986, 2.006], [4.012, 5.692, 2.006], [-6.018, 6.986, 2.006], [2.006, 8.538, 4.012], [-2.006, 8.538, 4.012], [-2.006, 2.846, 4.012], [2.006, 2.846, 4.012], [-4.012, 4.398, 4.012], [0.0, 10.09, 4.012], [0.0, 4.398, 4.012], [4.012, 4.398, 4.012], [-4.012, 5.692, 6.018], [2.006, 6.986, 6.018], [-8.024, 5.692, 6.018], [-2.006, 6.986, 6.018], [0.0, 5.692, 6.018], [6.018, 6.986, 6.018], [4.012, 5.692, 6.018], [-6.018, 6.986, 6.018], [-4.026, 4.311, 7.931], [3.988, 4.412, 8.025], [0.008, 10.078, 8.012], [0.028, 4.398, 8.051], [-2.012, 8.579, 7.988], [2.006, 2.815, 8.056], [-1.974, 2.83, 8.073], [1.976, 8.482, 8.081], [-4.004, 5.632, 9.868], [-2.012, 6.913, 9.892], [4.016, 5.731, 10.023], [-0.05, 11.324, 10.04], [-6.028, 6.883, 10.026], [0.002, 5.65, 10.095], [6.037, 6.998, 10.125], [1.988, 7.029, 10.217], [-3.58, 4.203, 11.672], [3.991, 4.466, 11.991], [-2.144, 8.289, 11.953], [-0.28, 10.078, 12.053], [2.097, 2.599, 12.144], [0.08, 4.291, 12.113], [2.075, 8.664, 12.268], [-1.898, 2.533, 12.409], [2.164, 5.601, 13.606], [5.731, 5.149, 13.938], [-3.918, 4.491, 14.143], [4.138, 7.285, 14.214], [-5.1, 7.003, 14.296], [-2.272, 7.106, 14.285], [-0.886, 4.697, 14.338], [-0.573, 1.33, 14.344], [0.957, 10.566, 14.304], [0.498, 7.393, 14.402], [2.577, 4.22, 15.627], [-2.226, 2.613, 16.022], [2.438, 8.351, 16.017], [0.922, 2.438, 16.11], [-0.74, 8.479, 16.289], [-3.705, 8.258, 16.402], [0.743, 5.765, 16.567], [4.207, 5.807, 16.64], [-2.317, 5.62, 16.766], [7.242, 5.708, 16.71], [-5.488, 5.644, 16.775], [-3.925, 3.825, 18.645], [0.869, 9.579, 18.665], [-0.688, 3.823, 18.624], [2.492, 3.903, 18.464], [-2.286, 9.633, 18.745], [-3.91, 6.977, 19.179], [0.886, 1.28, 19.087], [-0.74, 6.944, 19.033], [2.466, 6.961, 19.009], [5.726, 6.975, 19.116], [-2.283, 5.14, 21.014], [-5.55, 5.146, 21.038], [0.875, 5.129, 20.992], [4.091, 5.182, 20.973], [-0.651, 10.879, 21.199], [-2.227, 8.273, 21.481], [2.399, 2.578, 21.468], [0.885, 8.213, 21.429], [4.077, 8.218, 21.564], [-0.73, 2.563, 21.632]]}}], "notes_on_the_results": {"notes": ["in cell 1 the two interfaces together are rich in the semiconductor's anions, as the search could choose among a face's endings and add atoms; a real contact with fewer to draw on could have another barrier", "in its cell the two crystals have mixed, so the interface isn't abrupt: the barrier there is that of the mixed layer found, and not of the contact's own crystal and face, and the interface energy includes the heat of that reaction, as far as this thin cell and short search let it go", "the search could add or remove atoms at the chemical potentials given, as if from a reservoir, and the interface energy includes what that gained; had the two crystals been their only source, with pure elements left over or the alloy's proportions shifted, the same cells would give −0.85 J/m², or less if those elements reacted in turn"]}, "run_times": ["structure search with the learned potential PET-MAD, 4 runs (130 to 189 atoms): 573 to 872 s each on 16 vCPUs (AMD EPYC).", "r²SCAN relaxation in our DFT code (171 atoms): 577 s on 16 vCPUs (AMD EPYC).", "r²SCAN single point in our DFT code (171 atoms): 937 s on 60 vCPUs (Intel Xeon)."]}